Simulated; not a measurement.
{"formula": "CaIn4", "space_group": "Imma", "property": "orbital make-up of the electronic states", "method": {"name": "r²SCAN, with Löwdin's projections of the states", "program": "our DFT code", "known_error": "In our tests on 61 crystals, our DFT code and VASP agreed within 0.05 eV on a centre and 1 point on a share nine times in ten, but another choice of orbitals often changes a share by 10 to 60% of itself, and typically moves a centre by 0.1 eV, or by 0.3 for an early metal's d and 0.7 for a metal's p."}, "notes": ["Our DFT code projects the states on free atoms' orbitals, made orthogonal by Löwdin's method, and our own script averages over energy, so counts and shares are approximate.", "A shell's centre is the mean energy of the middle 80% of its filled states, over all its element's atoms, and its marks are the means around their 10% and 90% points. Its count includes its share of the bonds, so a formally empty shell has one too.", "Energies are from the Fermi level, and states are counted down to −17 eV. A shell may have gaps between its marks, so its centre is a mean and needn't be a level. Weight in a distant band can pull a mark far out, and the centre too.", "Densities of states are of both spins, and are converged to about 5%, except beside narrow peaks and in dips. Those at the Fermi level are averaged over about 0.1 eV, so beside a steep edge they take in its tail.", "The rest of the states lies in shells that aren't named, such as most elements' outer s, or in no orbital, as between the atoms. Most metals' empty p shells aren't projected on, so their neighbours' counts and shares take in part of that weight.", "The empty d shell of Ca is projected on for the shares, and not for the counts.", "The d shell of Ca is wide enough to take in part of the neighbours' states, so its weight at the Fermi level can be too high.", "These states are calculated without spin–orbit coupling, which would split In 5p."], "caution": "The crystal's structure or ground state is in some doubt; see the notes after the results.", "values": {"filled_shells": {"In 5s": {"electrons_per_atom": 1.3, "centre_eV": -5.04, "lower_mark_eV": -8.3, "upper_mark_eV": -1.3}, "In 5p": {"electrons_per_atom": 2.1, "centre_eV": -2.99, "lower_mark_eV": -7.2, "upper_mark_eV": -0.5}}, "states_at_the_fermi_level_per_eV_per_atom": 0.44, "mean_states_per_eV_per_atom_in_ranges_from_the_fermi_level": {"−1.5 to 0 eV": 0.46, "−0.3 to 0 eV": 0.46, "0 to 0.3 eV": 0.43, "0 to 1.5 eV": 0.44}, "shares_at_the_fermi_level_percent": {"In 5p": 62, "In 5s": 17, "Ca 3d": 17, "the rest": 4}, "states_at_the_fermi_level_per_eV_per_atom_of_its_element": {"Ca 3d": 0.37, "In 5s": 0.093, "In 5p": 0.34}}, "structure": {"cell": {"a": 4.955, "b": 6.664, "c": 15.763}, "sites": [["Ca", "4e", 0, 0.25, 0.3944], ["In", "4a", 0, 0, 0], ["In", "4e", 0, 0.25, 0.6063], ["In", "8h", 0, 0.009, 0.8023]], "relaxed_in": "r²SCAN", "starting_structure": "a calculated one from the Alexandria database"}, "ground_state": {"method": "r²SCAN", "program": "our DFT code", "energy_above_hull_meV_per_atom": 41, "magnetic_order": "none"}, "notes_on_the_results": {"notes": ["Within 1.5 eV of the Fermi level the density of states, per eV and atom and averaged over about 0.1 eV, is highest (0.51) at −1.10 eV. Within 1.5 eV of the Fermi level it is lowest (0.39) at +0.80 eV.", "The remaining notes are on the crystal's structure and ground state.", "Another structure of this formula, one built by analogy with a form of EuIn₄, in space group C2/m, lies 26 meV per atom below the crystal."]}, "run_times": {"this_property": ["Our DFT code, r²SCAN single point with density of states, 2 runs (10 atoms, 8×8×8 k-mesh, 14×14×14 k-mesh for the density of states): 47 to 66 s each on 16 vCPUs (AMD EPYC).", "Of these, the runs added for the analysis of the shells (methods run: r²SCAN) used 13 vCPU-minutes.", "Of these, the runs added for the analysis of the Fermi level (methods run: r²SCAN) used 18 vCPU-minutes.", "A calculation may also rest on runs that weren't added for it."]}}